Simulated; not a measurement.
{"formula": "Rb2NaPdF6", "space_group": "I4/mmm", "property": "electric field gradients and quadrupole couplings", "method": {"name": "r²SCAN", "program": "dft", "known_error": "In our tests on 74 crystals, none a known magnet or with a U, 83 quadrupole couplings lay typically 10% from the measured ones, but small ones can be far off, and in four salts with nearly degenerate d orbitals Fe's Mössbauer splittings were mostly 1.6 to 3 times too large."}, "notes": ["The gradients are for atoms at rest. Vzz is the tensor's principal value of largest size. A coupling is the size of eQVzz/h, for the isotope's tabulated quadrupole moment Q (Stone, IAEA, INDC(NDS)-0833, 2021). A site's number counts its element's sites in the structure's order.", "The gradients are those of the magnetic state, whose order, uneven filling of the orbitals or slight distortion can give a site a gradient or an asymmetry that the structure's symmetry forbids. Where it makes a site's atoms differ, the largest is given. An NQR line leaves out the hyperfine field of that order, which would split it.", "The remaining notes are on the crystal's structure and ground state.", "r²SCAN can choose the wrong magnetic order, or give one to a crystal that really has none."], "caution": "The crystal's structure or ground state is in some doubt; see the notes after the results.", "structure": {"cell": {"a": 5.956, "c": 8.809}, "sites": [["Rb", "4d", 0, 0.5, 0.25], ["Na", "2a", 0, 0, 0], ["Pd", "2b", 0, 0, 0.5], ["F", "4e", 0, 0, 0.2527], ["F", "8h", 0.2669, 0.2669, 0]], "relaxed_in": "r²SCAN", "starting_structure": "a calculated one from the Materials Project"}, "values": {"sites": {"Rb": {"Vzz_1e21_V_per_m2": 1.41, "asymmetry": 0.0, "isotope": "87Rb", "quadrupole_coupling_size_MHz": 4.55, "highest_NQR_line_MHz": 2.28}, "Na": {"Vzz_1e21_V_per_m2": -0.73, "asymmetry": 0.0, "Vzz_axis": "along c (towards a neighbouring F)", "isotope": "23Na", "quadrupole_coupling_size_MHz": 1.83, "highest_NQR_line_MHz": 0.915}, "Pd": {"Vzz_1e21_V_per_m2": null}, "F1": {"Vzz_1e21_V_per_m2": 9.01, "asymmetry": 0.0}, "F2": {"Vzz_1e21_V_per_m2": 16.6, "asymmetry": 0.01}}}, "ground_state": {"method": "r²SCAN", "program": "dft", "energy_above_hull_meV_per_atom": 0, "magnetic_order": "antiferromagnetic", "kind_of_order_is_decided_in_this_method": false}, "notes_on_the_results": {"notes": ["In 10²¹ V/m², Vzz comes out as −18.3 (asymmetry 0.00) at Pd. That isn't given as a value, since it's what is left of large parts that cancel, on which our codes have disagreed.", "The remaining notes are on the crystal's structure and ground state.", "Learned potentials relaxed some other structures of this formula and put them higher, and DFT didn't calculate them, so one may still be lower.", "The magnetic order is undecided, since the lowest states are too close to rank with confidence.", "Without a U, the gap in r²SCAN of a compound with moments on an open d shell can be several times too narrow."]}, "run_times": {"this_property": ["r²SCAN single point with electric field gradients (20 atoms, 150 k-points, spin-polarised): 22 s on 16 vCPUs (Intel Xeon)."]}}